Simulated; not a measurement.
{"material": "amorphous B₆₈H₂₇N₅ at 1.439 g/cm³", "nominal_atomic_percent": {"B": 68.0, "H": 27.0, "N": 5.0}, "how_its_cells_were_made": "Learned potentials (NEPs) cooled 6 melts of about 122 atoms (starting temperature 1900 to 2200 K) at 4.1 to 18 K/ps, at the stated density. Of several coolings of each, the amorphous one of lowest energy was annealed by the learned potential PET-MAD. The amorphous ones were 6 from NEP89. VASP, in r²SCAN+rVV10 without spin, then relaxed each glass's atoms at 0 K. Springs hindered gas molecules from forming while it was hot. The density is an input. So fast a quench leaves far more dangling bonds than a real film has, and the composition may really crystallise or unmix.", "remarks": ["Some of these results are doubtful; see the notes after them."], "cell": "Number 4 of 4. One cell's values scatter about the glass's.", "atoms_in_the_cell": {"B": 83, "H": 33, "N": 6}, "structure": {"method": "A learned potential's quench, last relaxed in r²SCAN+rVV10 by our DFT code.", "cubic_cell_side_angstrom": 10.539, "positions_angstrom": {"B": [[0.31, 10.15, 7.4], [6.98, 0.53, 10.37], [1.6, 1.91, 2.29], [8.05, 0.83, 3.66], [2.17, 8.64, 5.74], [1.64, 9.42, 4.05], [5.91, 7.75, 0.42], [3.26, 10.47, 3.51], [7.96, 8.45, 8.87], [4.31, 7.69, 4.11], [6.15, 8.36, 9.25], [2.26, 1.16, 5.83], [3.11, 9.49, 8.15], [4.79, 9.02, 10.39], [2.75, 0.55, 8.87], [1.64, 8.02, 10.12], [9.25, 9.9, 4.44], [8.6, 10.01, 9.39], [5.64, 10.28, 9.45], [2.85, 3.07, 2.66], [2.38, 0.65, 1.19], [8.31, 0.45, 5.45], [5.51, 9.11, 1.44], [2.96, 10.1, 5.17], [0.02, 2.84, 4.7], [0.53, 1.38, 5.24], [0.64, 8.44, 8.6], [3.05, 7.22, 5.37], [3.15, 8.94, 9.87], [8.85, 1.78, 0.47], [7.46, 7.38, 10.25], [6.81, 10.26, 1.47], [9.36, 1.89, 5.94], [3.36, 7.69, 2.43], [10.03, 0.08, 5.86], [0.58, 0.16, 0.46], [1.46, 7.6, 4.62], [8.06, 2.74, 3.43], [8.73, 8.65, 10.41], [2.41, 7.98, 8.58], [9.72, 0.29, 3.01], [0.36, 9.13, 10.26], [4.17, 2.69, 0.15], [1.66, 7.92, 2.92], [0.31, 1.68, 3.36], [0.98, 0.97, 8.41], [1.34, 1.91, 0.5], [5.01, 3.43, 8.54], [2.48, 3.18, 10.33], [1.68, 3.44, 1.39], [6.04, 9.66, 3.5], [1.38, 2.88, 5.9], [2.03, 0.12, 7.4], [8.88, 3.37, 4.8], [4.5, 9.59, 4.41], [4.11, 1.13, 0.95], [4.62, 9.47, 7.13], [3.81, 3.1, 6.52], [1.66, 8.99, 7.28], [4.31, 0.08, 8.38], [9.69, 3.26, 3.26], [5.31, 0.03, 0.57], [7.4, 8.49, 1.25], [3.93, 8.71, 5.76], [7.45, 4.72, 10.23], [2.94, 1.51, 10.23], [3.37, 3.88, 1.17], [4.36, 2.58, 1.91], [3.25, 1.33, 2.57], [1.89, 9.47, 0.61], [10.34, 1.47, 10.36], [9.53, 0.43, 1.32], [5.82, 0.09, 7.67], [0.32, 10.44, 4.25], [2.71, 6.75, 3.73], [9.18, 1.74, 2.5], [7.03, 9.91, 8.68], [2.57, 9.32, 2.38], [8.25, 10.08, 0.66], [6.81, 3.15, 10.2], [4.38, 9.06, 2.81], [7.78, 2.01, 5.02], [10.24, 10.48, 9.15]], "H": [[8.94, 8.76, 4.35], [8.36, 7.91, 7.89], [2.84, 3.66, 3.69], [0.42, 7.11, 4.93], [2.17, 3.82, 9.38], [2.86, 6.95, 8.2], [9.97, 4.23, 2.67], [9.36, 2.28, 7.07], [5.57, 7.84, 8.33], [6.74, 8.78, 3.83], [6.13, 1.13, 2.84], [3.69, 5.02, 1.13], [3.64, 7.1, 1.46], [3.21, 6.3, 6.1], [5.41, 2.83, 2.4], [8.62, 4.42, 5.29], [1.0, 3.39, 6.9], [7.18, 3.31, 2.88], [10.36, 7.62, 8.36], [2.69, 5.6, 3.48], [6.71, 2.24, 5.49], [1.56, 6.98, 0.16], [9.92, 8.31, 0.3], [0.91, 3.75, 4.92], [7.84, 7.97, 2.22], [5.33, 7.09, 4.12], [5.58, 10.13, 4.75], [0.75, 7.57, 2.24], [0.75, 2.12, 8.33], [6.14, 1.2, 7.36], [0.86, 4.29, 1.44], [7.49, 10.43, 6.08], [5.45, 6.69, 0.68]], "N": [[5.36, 3.09, 9.78], [7.69, 5.96, 10.2], [7.48, 1.96, 10.5], [4.66, 3.7, 7.29], [2.84, 2.5, 5.81], [6.76, 0.33, 2.91]]}}, "density": {"method": "It's an input.", "g_per_cm3": 1.44}, "pressure": {"method": "The static pressure at that density, in r²SCAN+rVV10 by our DFT code.", "known_error": "It was within 1.5 GPa of VASP's in 19 films. It depends on the quench, and isn't a prediction of a deposited film's stress.", "gpa": -0.3}, "thermal_conductivity": {"method": "Calculated by the harmonic theory of Allen and Feldman, in r²SCAN+rVV10 without spin, by our plane-wave PAW DFT code. That relaxed the cell's atoms again at its volume, to 0.003 eV/Å, and found its force constants by perturbation theory, at 500 eV and the k-point (¼, ¼, ¼). They were interpolated to 4×4×4 wavevectors. The long-ranged forces of the Born charges are left out in this cell, and the levels there are smeared by 0.05 eV. A mode's diffusivity sums its couplings to the others by the heat flux, and we gave that sum's delta function a Gaussian's standard deviation of 2 meV, which is four spacings of the lower half of the modes. The modes have Bose–Einstein statistics, and the structure is frozen at every temperature. Anharmonicity, the long free paths of sound waves, any electrons' heat and a film's interfaces are left out.", "known_error": "It failed its check, and can read far too low. For 17 films of silicon nitride, silicon and carbon at room temperature, it gave a median 0.7 of the measured value, and 0.4 to 1.0 for eight in ten. It told them apart no better than one constant does. Hydrogenated silicon came out at a third of the measured value, and a bulk diamond-like carbon at under a tenth. Three carbon films read 0.8 to 1.5 at room temperature, and 0.4 to 0.9 at 100 K.", "cautions": ["Some of these results are doubtful; see the notes after them."], "at_300_k_w_per_m_k": 0.594, "along_x_y_and_z_at_300_k_w_per_m_k": [0.768, 0.365, 0.65], "by_temperature_w_per_m_k": {"100 K": 0.24, "150 K": 0.355, "200 K": 0.452, "250 K": 0.531, "300 K": 0.594, "400 K": 0.683, "500 K": 0.737, "600 K": 0.772}, "notes_on_the_results": {"cautions": ["In this cell, halving or doubling the Gaussian changes the value at 100 K by 21%.", "Its response to a field was very uneven, or off by over 10% by the program's estimate, so it was run again without the field."]}}, "notes_on_the_results": {"remarks": ["At this density 2 of the 6 melts ended with a large hole, or with no network that runs through the cell in all three directions, and are left out."]}, "run_times": ["r²SCAN+rVV10 relaxation, perturbation theory with a field and Allen–Feldman sums in our DFT code (122 atoms): 568 s on 16 vCPUs (AMD EPYC).", "r²SCAN+rVV10 relaxation, perturbation theory and Allen–Feldman sums in our DFT code (122 atoms): 468 s on 16 vCPUs (AMD EPYC)."]}